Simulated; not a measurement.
{"formula": "Co4Nb2O9", "space_group": "C2/c", "property": "relaxed structure and ground state", "method": {"name": "PBE", "program": "dft", "in_general": "The crystal is relaxed with density functional theory in a plane-wave PAW code, using PBE, a GGA functional, with spin. DFT starts from a learned potential's guess (PET-MAD or PET-OMat) where that lies near the starting structure, and from the starting structure too where the guess goes far. A few collinear magnetic orders are tried wherever a moment survives, and the relaxation keeps the starting symmetry unless such an order lowers it. All this is at 0 K, for perfectly ordered crystals, without zero-point energy, spin–orbit coupling, a Hubbard U or long-range dispersion forces.", "caveats": ["The ground state's runs didn't search the filling of the open d or f shell, so a state of lower energy, perhaps with a gap, may have been missed."]}, "caution": "Some of these results are doubtful; see the notes after them.", "values": {"volume_Å3_per_atom": 10.81, "density_g_per_cm3": 5.79, "formation_energy_eV_per_atom": -1.564, "band_gap_eV": 0.0, "magnetic_order": "antiferromagnetic", "net_spin_moment_μB_per_formula_unit": 0.0, "largest_atomic_spin_moment_μB": 2.42}, "structure": {"cell": {"a": 8.968, "b": 5.036, "c": 14.372, "beta": 92.3}, "sites": [["Co", "8f", 0.1693, 0.0049, 0.3146], ["Co", "8f", 0.1733, 0.0108, 0.508], ["Nb", "8f", 0.0136, 0.4947, 0.6444], ["O", "4e", 0, 0.2023, 0.25], ["O", "8f", 0.006, 0.1687, 0.92], ["O", "8f", 0.1474, 0.3444, 0.7509], ["O", "8f", 0.1605, 0.3192, 0.4126], ["O", "8f", 0.1719, 0.3391, 0.0827]], "relaxed_in": "PBE", "starting_structure": "a measured one from the Crystallography Open Database", "before_relaxation": {"space_group": "P-3c1", "cell": {"a": 5.174, "c": 14.146}, "sites": [["Co", "4d", "1/3", "2/3", 0.0138], ["Co", "4d", "1/3", "2/3", 0.307], ["Nb", "4c", 0, 0, 0.1422], ["O", "6f", 0.2876, 0, 0.25], ["O", "12g", 0.0235, 0.3414, 0.9153]]}}, "measured": ["Measured at 297 K, in space group P-3c1: a = 5.174 Å and c = 14.146 Å (Acta Crystallographica E, 2006; COD 2208889). The relaxed volume is 1.1% smaller. The relaxed crystal is less symmetric than the measured one: its cell's shape differs by strains of up to 3.3%, and its atoms are displaced by up to 0.13 Å."], "notes_on_the_results": {"notes": ["Relaxed Co₄Nb₂O₉: space group C2/c, 30 atoms in the primitive cell, 10.81 Å³ per atom, 5.79 g/cm³", "The crystal began in space group P-3c1 with 30 atoms in the primitive cell, and lost some of that symmetry.", "Neighbours: Co1 has 6 O at 1.99 to 2.32 Å [CoO₆ octahedron, uneven bonds, angles 79 to 102°]. Co2 has 6 O at 2.03 to 2.13 Å [CoO₆ octahedron, angles 85 to 97°]. Nb has 6 O at 1.89 to 2.26 Å [NbO₆ octahedron, uneven bonds, angles 73 to 102°]. O1 and O3 have 2 Co at 1.99 to 2.07 Å and 2 Nb at 2.05 to 2.26 Å. O2, O4 and O5 have 1 Nb at 1.89 to 1.97 Å and 3 Co at 2.03 to 2.32 Å. The shortest Co–Co distance is 2.78 Å, Co–Nb 2.88 Å and Nb–Nb 3.05 Å.", "Formation energy: −1.564 eV per atom, from ferromagnetic hcp Co (space group P6_3/mmc), bcc Nb (space group Im-3m) and O₂ molecules.", "Magnetism: undecided, since the states that were compared may fill their orbitals differently. The results here are for the one that ends lowest, which is antiferromagnetic, with no net moment. Spins are parallel out to 2.98 Å, and opposed in all of the Co2–Co2 pairs at 3.11 Å and in none of the Co1–Co1 pairs at 3.48 Å. The spins form (100) layers 1.4 to 3.1 Å apart, two up and two down. The moments within atomic spheres, whose radii are about 0.4 of each atom's shortest bond and so grow with it, are Co2 ±2.42, Co1 ±2.34, O3 ±0.12, O5 ±0.12, O4 ±0.16, O2 ±0.03 μB.", "This is the lowest state found from 58 collinear starts. On the structure relaxed from parallel spins, rougher runs with fewer k-points give the states these energies in meV per Co, by the share of Co–Co pairs that are opposed: none at 2.82 Å, 1/3 at 2.97 Å, 2/3 at 3.45 Å and 1/3 at 3.91 Å, −3.8; this order (none at 2.82 Å, 1/3 at 2.97 Å, 1/3 at 3.45 Å and 1/3 at 3.91 Å), −3.2; none at 2.82 Å, none at 2.97 Å, all at 3.45 Å and none at 3.91 Å, −0.7; parallel, 0; all at 2.82 Å, 1/3 at 2.97 Å, 1/3 at 3.45 Å and 2/3 at 3.91 Å, +30. With each relaxed and with the full k-points, this state lies 23 meV per Co below parallel spins. The order that is lowest in the list ends 8.6 meV per Co above this one. The list leaves out further states, from +0.8 up.", "This order ends lower than in the list, after a relaxation that strains the crystal by up to 2.7% and shifts atoms by up to 0.12 Å.", "This order drops a symmetry axis through the Co ions, whose partly filled d level can then take a filling of its orbitals that parallel spins may have missed. So its difference from parallel spins may not be a coupling of the spins and isn't counted as one, and the order is in doubt.", "Band gap (PBE): none, or under 0.05 eV, as the valence and conduction bands touch or nearly do. They are at most 0.01 eV apart, and the search goes no further. The density of states at the Fermi level, averaged over about 0.1 eV, is 0.41 per eV per atom."], "on_the_method": {"caveats": ["This order drops a symmetry axis through the Co ions, whose partly filled d level can then take a filling of its orbitals that parallel spins may have missed. So its difference from parallel spins may not be a coupling of the spins and isn't counted as one, and the order is in doubt."]}}, "run_times": {"this_calculation": ["The learned potential PET-OMat, first guess at the structure, which DFT may not use (30 atoms): 7 s on 4 vCPUs (Intel Xeon).", "PBE single point, 11 runs (30 atoms): from 14 s (36 k-points, spin-polarised) to 59 s (72 k-points, spin-polarised, light settings) on 4 vCPUs (AMD EPYC), summing to 6.1 min.", "PBE single point, 31 runs (spin-polarised): from 6 s (30 atoms, 72 k-points, light settings) to 1.7 min (60 atoms, 36 k-points, light settings) on 16 vCPUs, summing to 17 min.", "PBE relaxation, 5 runs: from 16 s (30 atoms, 144 k-points, 7 steps) to 2.0 min (60 atoms, 60 k-points, spin-polarised, 9 steps) on 16 vCPUs, summing to 5.6 min.", "PBE single point, 3 runs (30 atoms, 72 k-points, spin-polarised, light settings): 76 s to 2.2 min each on 4 vCPUs, summing to 5.1 min.", "PBE single point, 20 runs (30 atoms, 72 k-points, spin-polarised, light settings): 12 s to 2.2 min each on 16 vCPUs, summing to 19 min.", "PBE single point with band energies (60 atoms, 200 k-points, bands at 130 k-points, spin-polarised): 2.9 min on 16 vCPUs (AMD EPYC).", "Together these used 13 vCPU-hours."]}}